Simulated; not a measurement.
{"material": "amorphous SiO₂/largely crystalline HfO₂ with an oxide layer of 75% Ge and 25% Ce", "family": "dipole layers between amorphous silica and largely crystalline hafnia", "design": {"dopant": "Ge", "codopant": "Ce", "share": 25}, "added_cations_1e14_per_cm2": {"Ce": 1.81, "Ge": 5.44}, "method": "Learned potentials made this structure. NEP89 quenched the two films, and PET-MAD relaxed them, and then, with every mass set to 25 u, melted the middle of the stack at 5000 K, held it at 3200 K for 4.5 ps, cooled it to 1400 K in 9 ps and then to 100 K, and relaxed it. r²SCAN at 500 eV (PAW, Γ point, dipole correction) then relaxed it for up to 12 steps, towards 0.12 eV/Å. Atoms tagged 0 stayed where the potentials put them, and those tagged 2 moved as one body. The undoped stacks' and crystalline oxides' values were calculated beforehand in the DFT code, with the same PAW files. A threshold shift is the vacuum step of a blank, which is the same stack with a layer of HfO₂, less this stack's.", "check_against_measurements": "This method missed its check: for six elements, differences between mean shifts were 0.32 V off, where 0.25 was allowed and predicting no change gives 0.44. That supports a large change's direction, and not its size. The other quantities are unchecked. No measured shift was compared for Ce. No measured shift was compared for Ge.", "limits": "There is no silicon channel, gate metal or fixed charge, and the layer was put at the interface by hand. The potentials have no explicit long-range electrostatics. PET-MAD's energies favour large dipoles more than r²SCAN's do, so it probably exaggerates differences between layers. The slab's free faces can set its gap. The melt's height is fixed by an assumed volume for each oxide, which the added thickness mostly repeats.", "note": "This is one small glass. Its step scatters from glass to glass by 0.6 to 1.2 V, depending on the layer, so only the mean of many is a prediction. A state's shares are as the DFT code divides it among the atoms, and another division would give other shares.", "zero_of_the_shifts": "The blank only adds HfO₂ to HfO₂, which should shift nothing, yet its vacuum step lies 0.26 ± 0.05 V from that of the stack with no layer, for an unknown cause. So the zero of these shifts is unsure by about that much, and those from the blank were mostly more negative than the measured ones.", "threshold_shift_of_all_cells_V": {"mean": -0.281, "standard_error": 0.07, "cells": 121, "mean_from_the_stack_with_no_layer": -0.006}, "r2SCAN": {"vacuum_step_hafnia_less_silica_eV": -1.891, "slab_gap_eV": 1.425, "highest_filled_state_shares": {"O": 0.96, "Si": 0.03, "Hf": 0.01, "Ce": 0.0, "Ge": 0.01}, "lowest_empty_state_shares": {"O": 0.04, "Si": 0.0, "Hf": 0.0, "Ce": 0.95, "Ge": 0.0}, "threshold_shift_V": 0.789, "largest_force_left_eV_per_angstrom": 0.08, "dopants": {"Ce": {"effective_coordination_number": 4.24, "oxygen_bond_angstrom": 2.197, "share_of_its_oxygens_on_Si": 0.18, "share_of_its_oxygens_on_Hf": 0.82}, "Ge": {"effective_coordination_number": 3.98, "oxygen_bond_angstrom": 1.752, "share_of_its_oxygens_on_Si": 0.3, "share_of_its_oxygens_on_Hf": 0.45}}, "Si_O_Si_bridges": 42, "oxygens_on_one_Si": 12, "O_O_bonds": 0}, "structure_from_the_learned_potentials": {"cell_angstrom": [10.5, 10.5, 29.0], "elements": "O Si O Si O O Si Si O Si O Si O O O O Si O O O O Si Si O O O Si O O O O O Si O O O O Si O O O O Si O O Si Si Si O O O Si O O Si O O O O O O Si Si O O O O O Si Si Si Si O O O O O Hf O Hf O Hf O O O O Hf O O O Hf O O O Hf Hf O O O O O Hf O O O Hf O O O O O Hf Hf Hf Hf Hf Hf O O Hf O O O O Hf Hf O Hf O O Hf O Hf O O O O Hf Hf Hf O O O O O Ce Ge Ge O O O O Ge O O Ge O O Ge Ge O O O O O Ce O O", "tags": "110001111000001110101000011001101010100010010100000011001001111111111100121211121111221212211211111221221222122112122122212212122222111122121211111111111111111111111111", "positions_angstrom": [[0.448, 4.54, 13.139], [6.04, 2.631, 10.924], [5.775, 4.204, 5.517], [0.482, 7.724, 6.161], [7.397, 4.171, 7.527], [2.66, 3.876, 10.046], [5.561, 10.23, 10.83], [5.86, 7.688, 15.042], [4.946, 3.798, 11.03], [7.151, 4.893, 6.08], [1.87, 5.605, 8.396], [2.647, 4.184, 8.406], [4.549, 8.046, 6.418], [10.038, 4.964, 7.392], [6.889, 2.587, 9.578], [7.632, 7.698, 9.681], [6.484, 6.548, 9.772], [0.224, 9.252, 5.616], [5.55, 6.91, 11.044], [6.677, 8.81, 7.531], [5.194, 1.27, 11.09], [1.114, 0.074, 6.069], [10.056, 5.0, 5.761], [2.691, 8.866, 8.322], [0.391, 0.531, 7.437], [9.298, 3.781, 11.212], [3.419, 4.137, 11.481], [0.072, 7.45, 7.736], [1.223, 1.496, 5.288], [10.079, 5.902, 9.845], [10.472, 9.556, 11.545], [8.544, 4.627, 5.256], [2.709, 9.318, 9.862], [0.797, 4.043, 5.28], [3.396, 2.267, 15.4], [3.434, 2.932, 5.572], [6.762, 10.182, 9.748], [5.918, 7.465, 7.05], [4.088, 4.281, 7.671], [10.306, 6.548, 5.278], [0.066, 5.56, 17.612], [8.363, 1.619, 7.622], [0.286, 5.98, 8.417], [2.857, 3.341, 12.801], [2.669, 10.062, 6.122], [5.044, 6.292, 12.456], [9.507, 0.617, 8.244], [7.537, 9.067, 8.877], [5.611, 6.534, 8.342], [2.092, 7.518, 6.109], [8.942, 9.605, 8.349], [4.738, 3.371, 6.474], [7.087, 2.844, 12.129], [9.888, 1.049, 9.76], [7.131, 2.637, 8.012], [1.788, 3.089, 7.534], [8.916, 6.253, 12.147], [5.706, 2.26, 7.245], [6.842, 6.506, 6.112], [6.174, 5.277, 13.009], [4.259, 9.475, 10.285], [0.416, 0.519, 10.899], [6.77, 3.813, 13.419], [7.426, 5.281, 10.139], [3.587, 5.668, 12.071], [2.016, 8.13, 10.743], [4.856, 7.41, 13.708], [1.869, 0.187, 10.173], [1.197, 8.625, 12.062], [8.926, 5.268, 10.806], [1.808, 2.898, 5.896], [3.081, 8.616, 6.756], [6.29, 6.302, 15.723], [2.024, 8.941, 23.74], [8.978, 0.278, 19.984], [5.524, 8.939, 23.736], [5.514, 2.493, 20.182], [0.153, 6.446, 19.416], [0.5, 8.299, 18.689], [3.775, 2.541, 23.302], [0.348, 0.36, 18.163], [3.823, 1.464, 19.546], [5.448, 0.186, 14.735], [2.003, 5.733, 19.951], [3.777, 4.011, 21.911], [7.276, 4.01, 21.92], [5.326, 1.912, 15.782], [2.033, 6.498, 23.684], [4.809, 2.21, 17.842], [0.274, 4.014, 21.923], [7.273, 2.537, 23.306], [7.122, 10.057, 18.183], [5.383, 10.403, 20.041], [9.023, 6.497, 23.691], [7.37, 6.429, 19.601], [0.518, 1.734, 19.586], [10.059, 2.926, 18.278], [3.339, 8.098, 18.666], [6.087, 3.799, 16.488], [2.028, 3.69, 23.732], [7.278, 1.285, 21.72], [9.222, 9.553, 18.247], [3.782, 6.539, 21.725], [0.266, 1.288, 21.725], [7.384, 5.154, 18.124], [5.527, 5.128, 22.208], [0.272, 9.259, 21.926], [7.277, 6.537, 21.729], [2.226, 2.659, 19.486], [3.773, 9.259, 21.919], [9.022, 3.688, 23.74], [9.788, 2.966, 12.971], [3.87, 6.412, 19.51], [3.775, 7.79, 23.312], [5.252, 9.177, 18.18], [0.274, 7.793, 23.319], [9.024, 5.129, 22.215], [2.079, 0.126, 20.054], [5.525, 1.245, 23.672], [7.274, 7.789, 23.316], [3.773, 1.284, 21.72], [5.717, 7.603, 19.285], [7.276, 9.257, 21.921], [5.526, 6.495, 23.685], [1.973, 9.592, 18.19], [0.272, 2.541, 23.31], [3.886, 5.075, 14.898], [5.525, 10.373, 22.203], [0.276, 6.54, 21.734], [9.022, 8.94, 23.744], [2.022, 10.376, 22.208], [5.522, 3.687, 23.732], [5.865, 3.774, 18.637], [8.217, 3.919, 14.119], [3.786, 0.032, 18.004], [9.105, 5.382, 20.159], [2.022, 1.249, 23.676], [9.022, 10.377, 22.209], [7.067, 1.071, 19.651], [2.027, 5.13, 22.21], [4.952, 8.434, 16.195], [9.02, 1.246, 23.683], [9.184, 9.873, 16.289], [5.533, 5.233, 20.122], [0.814, 7.416, 13.089], [2.788, 8.616, 14.825], [2.837, 3.657, 14.561], [0.848, 5.738, 16.049], [4.361, 5.299, 17.816], [6.115, 9.572, 12.192], [5.621, 3.004, 14.165], [2.039, 6.974, 15.959], [5.047, 5.169, 16.175], [2.228, 9.478, 12.993], [7.524, 1.693, 16.146], [6.717, 10.042, 13.737], [0.396, 1.582, 12.093], [1.924, 9.749, 16.197], [8.836, 0.794, 15.351], [10.17, 6.085, 13.342], [7.128, 8.511, 14.527], [1.442, 4.154, 15.565], [7.551, 2.642, 18.603], [9.901, 6.141, 15.081], [8.676, 7.753, 19.01], [8.764, 3.602, 16.877], [8.22, 0.433, 13.712], [9.941, 2.104, 15.031]]}, "structure_after_r2SCAN": {"cell_angstrom": [10.5, 10.5, 29.0], "elements": "O Si O Si O O Si Si O Si O Si O O O O Si O O O O Si Si O O O Si O O O O O Si O O O O Si O O O O Si O O Si Si Si O O O Si O O Si O O O O O O Si Si O O O O O Si Si Si Si O O O O O Hf O Hf O Hf O O O O Hf O O O Hf O O O Hf Hf O O O O O Hf O O O Hf O O O O O Hf Hf Hf Hf Hf Hf O O Hf O O O O Hf Hf O Hf O O Hf O Hf O O O O Hf Hf Hf O O O O O Ce Ge Ge O O O O Ge O O Ge O O Ge Ge O O O O O Ce O O", "tags": "110001111000001110101000011001101010100010010100000011001001111111111100121211121111221212211211111221221222122112122122212212122222111122121211111111111111111111111111", "positions_angstrom": [[0.453, 4.467, 13.085], [6.075, 2.524, 10.937], [5.775, 4.204, 5.517], [0.482, 7.724, 6.161], [7.397, 4.171, 7.527], [2.663, 3.816, 10.018], [5.576, 10.137, 10.832], [5.905, 7.441, 14.982], [4.956, 3.668, 11.032], [7.151, 4.893, 6.08], [1.87, 5.605, 8.396], [2.647, 4.184, 8.406], [4.549, 8.046, 6.418], [10.038, 4.964, 7.392], [6.876, 2.532, 9.569], [7.606, 7.701, 9.698], [6.496, 6.515, 9.75], [0.224, 9.252, 5.616], [5.538, 6.776, 11.022], [6.677, 8.81, 7.531], [5.26, 1.163, 11.205], [1.114, 0.074, 6.069], [10.056, 5.0, 5.761], [2.691, 8.866, 8.322], [0.391, 0.531, 7.437], [9.336, 3.742, 11.13], [3.419, 4.005, 11.451], [0.072, 7.45, 7.736], [1.223, 1.496, 5.288], [10.092, 5.919, 9.852], [10.449, 9.488, 11.496], [8.544, 4.627, 5.256], [2.712, 9.28, 9.858], [0.797, 4.043, 5.28], [3.394, 2.008, 15.257], [3.434, 2.932, 5.572], [6.757, 10.182, 9.734], [5.918, 7.465, 7.05], [4.088, 4.281, 7.671], [10.306, 6.548, 5.278], [0.113, 5.236, 17.502], [8.363, 1.619, 7.622], [0.286, 5.98, 8.417], [2.824, 3.167, 12.717], [2.669, 10.062, 6.122], [5.063, 6.112, 12.412], [9.507, 0.617, 8.244], [7.537, 9.067, 8.877], [5.611, 6.534, 8.342], [2.092, 7.518, 6.109], [8.942, 9.605, 8.349], [4.738, 3.371, 6.474], [7.19, 2.761, 12.087], [9.889, 1.032, 9.762], [7.131, 2.637, 8.012], [1.788, 3.089, 7.534], [8.886, 6.17, 12.146], [5.706, 2.26, 7.245], [6.842, 6.506, 6.112], [6.194, 5.113, 12.98], [4.257, 9.429, 10.28], [0.409, 0.458, 10.879], [6.8, 3.659, 13.405], [7.452, 5.252, 10.083], [3.587, 5.522, 12.067], [2.009, 8.071, 10.701], [4.879, 7.214, 13.666], [1.87, 0.142, 10.182], [1.174, 8.56, 12.007], [8.935, 5.237, 10.769], [1.808, 2.898, 5.896], [3.081, 8.616, 6.756], [6.325, 6.043, 15.644], [2.117, 8.597, 23.602], [9.079, -0.06, 19.838], [5.617, 8.595, 23.598], [5.602, 2.144, 20.038], [0.236, 6.124, 19.295], [0.586, 7.959, 18.509], [3.868, 2.198, 23.164], [0.441, 0.022, 18.025], [3.885, 1.142, 19.416], [5.466, -0.083, 14.637], [2.09, 5.419, 19.822], [3.87, 3.667, 21.773], [7.37, 3.666, 21.782], [5.31, 1.649, 15.656], [2.126, 6.154, 23.546], [4.788, 1.964, 17.704], [0.367, 3.67, 21.785], [7.367, 2.193, 23.168], [7.218, 9.729, 18.056], [5.475, 10.072, 19.915], [9.117, 6.153, 23.553], [7.468, 6.103, 19.467], [0.582, 1.385, 19.452], [10.096, 2.582, 18.2], [3.439, 7.792, 18.568], [6.124, 3.515, 16.365], [2.121, 3.346, 23.594], [7.372, 0.941, 21.582], [9.314, 9.227, 18.086], [3.876, 6.196, 21.587], [0.36, 0.944, 21.587], [7.466, 4.826, 17.99], [5.62, 4.785, 22.07], [0.365, 8.916, 21.788], [7.37, 6.194, 21.591], [2.283, 2.316, 19.384], [3.866, 8.915, 21.781], [9.116, 3.345, 23.602], [9.777, 2.905, 12.881], [3.96, 6.1, 19.395], [3.869, 7.447, 23.174], [5.336, 8.859, 18.096], [0.367, 7.449, 23.181], [9.118, 4.786, 22.077], [2.169, -0.226, 19.92], [5.619, 0.902, 23.534], [7.368, 7.446, 23.178], [3.866, 0.941, 21.582], [5.811, 7.269, 19.179], [7.37, 8.913, 21.783], [5.619, 6.151, 23.547], [2.07, 9.258, 18.061], [0.366, 2.198, 23.172], [3.905, 4.822, 14.822], [5.618, 10.029, 22.064], [0.37, 6.196, 21.596], [9.116, 8.597, 23.606], [2.116, 10.033, 22.07], [5.615, 3.344, 23.594], [5.928, 3.448, 18.513], [8.236, 3.789, 14.13], [3.886, -0.278, 17.884], [9.192, 5.05, 20.025], [2.116, 0.906, 23.538], [9.116, 10.033, 22.071], [7.16, 0.735, 19.512], [2.121, 4.786, 22.072], [5.015, 8.185, 16.126], [9.114, 0.903, 23.545], [9.269, 9.631, 16.136], [5.626, 4.893, 19.992], [0.82, 7.33, 13.02], [2.829, 8.377, 14.67], [2.831, 3.426, 14.476], [0.896, 5.521, 15.956], [4.423, 5.005, 17.712], [6.134, 9.336, 12.112], [5.652, 2.772, 14.06], [2.102, 6.741, 15.894], [5.089, 4.894, 16.074], [2.208, 9.394, 12.945], [7.546, 1.418, 16.005], [6.746, 9.771, 13.658], [0.393, 1.501, 12.089], [2.057, 9.501, 16.08], [8.87, 0.548, 15.208], [10.176, 6.01, 13.3], [7.176, 8.242, 14.441], [1.433, 3.92, 15.463], [7.595, 2.298, 18.438], [9.953, 6.054, 15.042], [8.766, 7.426, 18.876], [8.81, 3.305, 16.762], [8.243, 0.16, 13.587], [9.931, 1.906, 14.916]]}, "run_times": ["melt and quench of 2 cells with the learned potential PET-MAD, 64 runs (168 atoms): 2,099 to 6,248 s each on 4 vCPUs (AMD EPYC, Intel Xeon).", "r²SCAN relaxation, 127 runs (168 atoms): 336 to 10,335 s each on 16 vCPUs (AMD EPYC, Intel Xeon).", "HSE06 single point, 4 runs (168 atoms): 605 to 1,280 s each on 16 vCPUs (AMD EPYC, Intel Xeon)."]}